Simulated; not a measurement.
{"formula": "TlBiTe2", "space_group": "R-3m", "property": "an insulator's gap by self-consistent GW, the same whatever the starting functional", "method": {"name": "QSGW, starting from the crystal as relaxed in r²SCAN+rVV10", "program": "VASP 6.6.1; our DFT code", "as_run": ["QSGW, by VASP on top of our DFT code's G₀W₀, on the structure that r²SCAN+rVV10 relaxed in our DFT code, without spin–orbit coupling or phonons. Starting from HSE06, the levels and orbitals are iterated in both G and the screening."], "by_quantity": ["band gap, least direct gap: QSGW"], "in_general": "Quasiparticle self-consistent GW iterates the levels and orbitals until they reproduce themselves, so it doesn't depend on the starting functional. Its screening lacks the attraction between electrons and holes and is too weak, so its gaps were 0.55 eV wider than measured ones on average over 154 crystals (Großmann and colleagues, 2025). Spin–orbit coupling and phonons, which both narrow gaps, are left out. Our DFT code calculates the first step and VASP the further cycles. Our own scripts extrapolate the first step in plane waves and k-points, add the cycles' change, corrected for their coarse mesh, and interpolate onto denser bands."}, "notes": ["QSGW, by VASP on top of our DFT code's G₀W₀, on the structure that r²SCAN+rVV10 relaxed in our DFT code, without spin–orbit coupling or phonons. Starting from HSE06, the levels and orbitals are iterated in both G and the screening."], "caution": "Some of these results are doubtful; see the notes after them.", "values": {"band_gap_by_QSGW_in_eV": 0.8, "least_direct_gap_by_QSGW_in_eV": 0.8}, "structure": {"cell": {"a": 4.522, "c": 23.504}, "sites": [["Tl", "3a", 0, 0, 0], ["Bi", "3b", 0, 0, 0.5], ["Te", "6c", 0, 0, 0.242]], "relaxed_in": "r²SCAN+rVV10", "starting_structure": "a calculated one from the Materials Project"}, "notes_on_the_results": {"notes": ["Band gap by QSGW: 0.80 eV, direct, at Γ. Other k-points, in another valley or along a flat band, lie so near an edge in energy that whether the gap is direct is too close to tell. Taken at face value, the valence band is 0.02 eV lower at a point near k = (0.13, 0, 1.15) than at Γ. Here k is in the reciprocal axes of the conventional cell.", "Between the two edge states HSE06 gives a gap of 0.67 eV, one step of GW from it gives 0.80 and QSGW gives 0.80.", "Spin–orbit coupling on Bi, Te and Tl can narrow the gap by tenths of an eV or more where their p or d states form a band edge, above all a degenerate one. It leaves r²SCAN with a least direct gap of 0.24 eV, too narrow to rule out an inversion of the bands, so its effect isn't estimated."], "on_the_method": {"caveats": ["Spin–orbit coupling on Bi, Te and Tl can narrow the gap by tenths of an eV or more where their p or d states form a band edge, above all a degenerate one. It leaves r²SCAN with a least direct gap of 0.24 eV, too narrow to rule out an inversion of the bands, so its effect isn't estimated.", "The numerical error is about ±0.08 eV, its largest part from the first step's extrapolations."], "uncertainty_of_the_calculation": {"band gap": "0.08 eV"}}}, "run_times": {"this_calculation": ["Our DFT code, G₀W₀@HSE06 quasiparticle energies with their ground state (4 atoms, 49 k-points, 345 bands, 100 eV screening cutoff): 59 s on 4 vCPUs (AMD EPYC).", "Our DFT code, G₀W₀@HSE06 quasiparticle energies with their ground state (4 atoms, 108 k-points, 345 bands, 100 eV screening cutoff): 36 s on 16 vCPUs (Intel Xeon).", "Our DFT code, G₀W₀@r²SCAN quasiparticle energies with their ground state, 4 runs (4 atoms, 4 k-points): from 10 s (345 bands, 100 eV screening cutoff) to 47 s (1,359 bands, 260 eV screening cutoff) on 4 vCPUs (AMD EPYC), summing to 89 s.", "Our DFT code, r²SCAN+rVV10 single point with band energies (4 atoms, 196 k-points, bands at 21 k-points): 9 s on 4 vCPUs (AMD EPYC).", "Our DFT code, r²SCAN single point, 2 runs (4 atoms): 7 s (64 k-points) and 10 s (256 k-points) on 4 vCPUs (AMD EPYC).", "Our DFT code, r²SCAN single point with band energies, 5 runs (4 atoms): from 5 s (196 k-points, bands at 11 k-points) to 15 s (196 k-points, bands at 98 k-points) on 4 vCPUs (AMD EPYC), summing to 37 s.", "Our DFT code, r²SCAN+SOC single point with band energies (4 atoms, 108 k-points, with a search for the band edges over many further k-points): 28 s on 16 vCPUs (AMD EPYC).", "Our DFT code, r²SCAN+SOC single point with band energies (4 atoms, 108 k-points, bands at 7 k-points): 8 s on 4 vCPUs (AMD EPYC)."]}}